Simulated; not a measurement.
{"formula": "ZrFeIn5", "space_group": "P4/mmm", "property": "magnetocrystalline anisotropy and orbital moments", "method": {"name": "r²SCAN with spin–orbit coupling, in the projected form, by second variation, summed by tetrahedra", "program": "dft", "known_error": "On 20 ferromagnetic metals in our tests, given their measured structures and orders, it had the measured easy direction for 16 and the anisotropy constant within a factor of two for 10, but another order can reverse its sign. r²SCAN has no unique form for spins that can tilt. On 60 random magnets with small cells, in the DFT code but with smearing, older PAW data and coarser k-meshes, the spin–orbit part in its multicollinear form, which we trust less, differed from the projected form's by a median of 21%, and had the other sign for 6. In the projected form, second variation came within 10% of self-consistent runs for 56 of the 58 of those that had both."}, "notes": ["In the calculated order, spins are opposed in all of the Fe–Fe pairs at 4.49 Å and in none at 6.35 Å. The real crystal's pattern can be another.", "The anisotropy is for 0 K, and includes the dipolar energy. We haven't tested the orbital moments against measurements.", "The remaining notes are on the crystal's structure and ground state.", "r²SCAN puts the magnetic metals Cr, Fe and Co too low in energy beside many of their compounds, so one that has been made can seem unstable, most of all where that element is among its competing phases.", "r²SCAN can give a metal moments that are too large, or that the real one lacks, and can choose the wrong order."], "structure": {"cell": {"a": 4.492, "c": 7.445}, "sites": [["Zr", "1a", 0, 0, 0], ["Fe", "1b", 0, 0, 0.5], ["In", "1c", 0.5, 0.5, 0], ["In", "4i", 0, 0.5, 0.2991]], "relaxed_in": "r²SCAN", "starting_structure": "a guess, made by putting other elements into a known structure and scaling its cell"}, "values": {"anisotropy_constant_MJ_per_m3": -1.27, "anisotropy_energy_meV_per_magnetic_atom": -1.2, "easy_plane_at_right_angles_to": "c", "direction_is_clear_of_the_k_point_error": true, "orbital_moments_μB": {"spins along c": {"Fe": 0.07}, "spins along a": {"Fe": 0.089}}}, "ground_state": {"method": "r²SCAN", "program": "dft", "energy_above_hull_meV_per_atom": 86, "magnetic_order": "antiferromagnetic"}, "notes_on_the_results": {"notes": ["Spin–orbit coupling is added to the collinear state by second variation. In r²SCAN the spin moments within atomic spheres are Fe ±2.44 μB.", "The spins lie in the plane at right angles to c. Along c they cost 1.19 meV per magnetic atom more, so K = −1.27 MJ/m³, to within about 0.02 from the k-points and how they are summed.", "In meV per magnetic atom, the energy along a less that along c is made of −1.16 from spin–orbit coupling in second variation with smearing, −0.04 from removing the smearing and +0.01 from the dipolar fields between the atoms (without a sample's shape). Half the change in each element's spin–orbit energy is Zr −0.07, Fe −0.46, In −0.62. That splits what two elements cause together equally between them, and would add up to the first part if second order were exact.", "Orbital moments are means over a site's atoms, projected on orthogonalised (Löwdin) atomic orbitals, in second variation, and positive where parallel to the atom's spin.", "The dipolar part is summed over the spin density of the run without spin–orbit coupling. It leaves out each atom's field on itself, taking an atom to be all the points that lie nearest to it.", "In its projected form, r²SCAN sees the spin density only along the direction that is being tested, so a tilt of the spins away from that direction has no exchange field.", "The finest k-mesh has 1,176 points. The directions' energies are summed on it by tetrahedra, which have no smearing but converge more slowly with the k-mesh. The density, the spin and orbital moments and the elements' shares have a Gaussian smearing of 0.1 eV. The PAW data and the cutoff, of 561 eV, are the defaults of the DFT code."]}, "run_times": {"this_property": ["r²SCAN single point (14 atoms, 147 k-points, spin-polarised): 33 s on 4 vCPUs (Intel Xeon).", "NumPy and SciPy, dipolar sum over the spin density: 12 s on 4 vCPUs (Intel Xeon).", "r²SCAN single point with force-theorem magnetic anisotropy, continued from the converged state (14 atoms, 147 k-points, 1,176-point k-mesh for the non-self-consistent bands, spin-polarised): 3.0 min on 4 vCPUs (Intel Xeon).", "Together these used 15 vCPU-minutes."]}}